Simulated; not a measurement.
{"formula": "ScMn2GeC", "space_group": "Cmcm", "property": "magnetocrystalline anisotropy and orbital moments", "method": {"name": "r²SCAN with spin–orbit coupling, in the projected form, by second variation, summed by tetrahedra, without the spins' canting", "program": "dft", "known_error": "On 20 ferromagnetic metals in our tests, given their measured structures and orders, it had the measured easy direction for 16 and the anisotropy constant within a factor of two for 10, but another order can reverse its sign. r²SCAN has no unique form for spins that can tilt. On 60 random magnets with small cells, in the DFT code but with smearing, older PAW data and coarser k-meshes, the spin–orbit part in its multicollinear form, which we trust less, differed from the projected form's by a median of 21%, and had the other sign for 6."}, "notes": ["These values belong to the calculated collinear order, which may well not be the real one, and another order would have others.", "The anisotropy is for 0 K, and includes the dipolar energy. We haven't tested the orbital moments against measurements.", "The remaining notes are on the crystal's structure and ground state.", "r²SCAN can give a metal moments that are too large, or that the real one lacks, and can choose the wrong order."], "structure": {"cell": {"a": 3.294, "b": 11.737, "c": 7.133}, "sites": [["Sc", "4c", 0, 0.4746, 0.25], ["Mn", "8f", 0, 0.1548, 0.0494], ["Ge", "4c", 0, 0.75, 0.25], ["C", "4a", 0, 0, 0]], "relaxed_in": "r²SCAN", "starting_structure": "a calculated one from the Alexandria database"}, "values": {"anisotropy_constant_MJ_per_m3": 1.03, "anisotropy_energy_meV_per_magnetic_atom": 0.22, "easy_axis": "a", "hard_axis": "b", "direction_is_clear_of_the_k_point_error": true, "orbital_moments_μB": {"spins along a": {"Mn": 0.01}, "spins along c": {"Mn": 0.007}}}, "ground_state": {"method": "r²SCAN", "program": "dft", "energy_above_hull_meV_per_atom": 94, "magnetic_order": "antiferromagnetic"}, "notes_on_the_results": {"notes": ["In the calculated order, spins are parallel out to 3.29 Å, and opposed in all of the Mn–Mn pairs at 3.70 Å and in none at 4.27 Å. The real crystal's pattern can be another.", "Spin–orbit coupling is added to the collinear state by second variation. In r²SCAN the spin moments within atomic spheres are Mn ±2.41, Ge ±0.12 μB.", "The easiest direction is a. Spins along c cost 0.222 meV per magnetic atom more, and along b, the hardest, 0.335. The barrier between the first two is K = 1.03 MJ/m³, to within about 0.01 from the k-points and how they are summed.", "In meV per magnetic atom, the energy along c less that along a is made of +0.207 from spin–orbit coupling in second variation with smearing, +0.001 from removing the smearing and +0.014 from the dipolar fields between the atoms (without a sample's shape). Half the change in each element's spin–orbit energy is Sc +0.003, Mn +0.205, Ge −0.002, C +0.000. That splits what two elements cause together equally between them, and would add up to the first part if second order were exact.", "Orbital moments are means over a site's atoms, projected on orthogonalised (Löwdin) atomic orbitals, in second variation, and positive where parallel to the atom's spin.", "The dipolar part is summed over the spin density of the run without spin–orbit coupling. It leaves out each atom's field on itself, taking an atom to be all the points that lie nearest to it. With touching spheres as the atoms, it would be +0.022 meV per magnetic atom, in place of +0.014.", "In its projected form, r²SCAN sees the spin density only along the direction that is being tested, so a tilt of the spins away from that direction has no exchange field. Symmetry lets the spins cant when they lie along some of these directions. The projected form leaves out the energy of that canting, which can exceed the whole anisotropy, and reverse its sign.", "The finest k-mesh has 1,296 points. The directions' energies are summed on it by tetrahedra, which have no smearing but converge more slowly with the k-mesh. The density, the spin and orbital moments and the elements' shares have a Gaussian smearing of 0.1 eV. The PAW data and the cutoff, of 528 eV, are the defaults of the DFT code."]}, "run_times": {"this_property": ["r²SCAN single point (20 atoms, 162 k-points, spin-polarised): 27 s on 8 vCPUs (Intel Xeon).", "NumPy and SciPy, dipolar sum over the spin density: 8 s on 8 vCPUs (Intel Xeon).", "r²SCAN single point with force-theorem magnetic anisotropy, continued from the converged state (20 atoms, 162 k-points, 1,296-point k-mesh for the non-self-consistent bands, spin-polarised): 6.8 min on 8 vCPUs (Intel Xeon).", "Together these used 59 vCPU-minutes."]}}